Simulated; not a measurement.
{"material": "PdSb₂ on 4H-SiC(000-1)", "family": "contacts to silicon carbide", "design": {"semiconductor": "4H-SiC", "face": "(000-1)", "contact": "PdSb2"}, "name": "PdSb₂ on 4H-SiC(000-1)", "semiconductor": "4H-SiC", "semiconductor_face": "(000-1)", "contact": "PdSb2", "contact_structure": "relaxed from COD 9012347", "contact_space_group": "Pa-3", "spin": "none, so any magnetic order is left out", "terminating_element": null, "segregated_element": null, "method": "Periodic cells of alternating semiconductor and contact, each with two interfaces and its own orientation of the contact, which takes the strain. The learned potential PET-MAD chose each cell's endings and arrangement. Our DFT code then relaxed all but the semiconductor's middle in r²SCAN (PAW, 480 eV). A barrier joins r²SCAN's Fermi level to the bulk's HSE06 band edges through the electrostatic potential in that middle, with spin–orbit coupling in the valence edge. It is the named face's, and the interface energy is the mean of that face's and the opposite one's. The interface energy is against the bulk semiconductor and the strained contact, whose strain energy is the learned potential's, at the chemical potentials given, which are in the middle of any range that is left free, and against the pure element for any added atoms. That with no reservoir has each cell at the potentials that favour it least, of those that the two crystals allow. A relaxation has settled once its forces are under 0.12 eV/Å and the next step promises under 0.03 eV, or once they are under 0.35 eV/Å and two steps have gained under 0.03 eV.", "check_against_measurements": {"summary": "This method failed its comparison with measurements on such contacts. Against 8 published barriers of cleanly laid or reacted contacts on bare 6H-SiC, it was 0.39 eV off (root mean square), and 0.18 eV too high on average. Seven more, on oxygen-covered 3C-SiC, were 0.71 eV too low. Over all 15, the difference between two contacts was 0.51 eV off, which is worse than the 0.41 eV of predicting none, and had the right sign in only 12 of 23 pairs that differ by 0.2 eV or more. Most compounds, and interface energies, are unchecked. The calculated gaps are 0.11 to 0.14 eV under the measured ones in Hara's thesis (Kyoto University). So these values are this method's, and aren't known to be a real contact's.", "properties": {}}, "notes": ["with one cell, the barrier is that of the arrangement found, and another search could give a different one", "on this polar face the barrier is rough, as the potential's slope in the semiconductor's middle is followed in a straight line to the face", "every interface is clean and at 0 K; the search lets the outer 3 to 4 Å of each crystal mix, which for a reactive metal can take up most or all of the contact, as that may be only 11 Å thick", "the search is short and can miss the lowest arrangement, and the barriers have no image lowering or band bending", "the k-mesh is shifted to leave out the zone's centre, so states at a band's very edge aren't sampled; a negative barrier means that the Fermi level lies in the band, and its size is rough", "VASP supplied the band edges' small steps from the k-mesh to the true extrema, and the spin–orbit shift", "the search could add or remove outer atoms, so the element that meets the contact needn't be the one that usually ends this face"], "electron_barrier_eV": 1.6, "hole_barrier_eV": 1.53, "hse06_band_gap_eV": 3.14, "interface_energy_J_per_m2": 1.76, "interface_energy_with_no_reservoir_J_per_m2": 2.47, "values_are": "means over the cells", "cells_without_a_result": 0, "barrier_standard_error_eV": 0.27, "barrier_standard_error_is": "from the 0.27 eV by which such a contact's cells usually scatter", "chemical_potentials_against_the_elements_eV": {"Si": -0.36, "C": -0.36, "Pd": -0.52, "Sb": -0.26}, "cells": [{"contact_face": "(111)", "contact_strains_percent": [0.0, 0.0], "area_angstrom2": 73.7, "formula": "C72Pd19Sb24Si80", "electron_barrier_eV": 1.6, "hole_barrier_eV": 1.53, "interface_energy_J_per_m2": 1.76, "rough_electron_barrier_at_the_opposite_face_eV": 1.43, "k_mesh": [4, 4, 1], "largest_force_eV_per_angstrom": 0.095, "relaxation_settled": true, "thickest_mixed_layer_angstrom": 0.0, "contact_atoms": 43, "contact_atoms_over_3.6_angstrom_from_the_semiconductors": 27, "structure_from_the_learned_potential": {"lattice_angstrom": [[9.227, 0.0, 0.0], [4.614, 7.991, 0.0], [-0.142, -3.558, 35.218]], "species": ["Sb", "Sb", "Sb", "Sb", "Sb", "Sb", "Sb", "Pd", "Pd", "Sb", "Pd", "Pd", "Pd", "Pd", "Si", "Si", "Si", "Si", "Si", "Si", "Si", "Si", "Si", "C", "C", "C", "C", "C", "C", "C", "C", "C", "Si", "Si", "Si", "Si", "Si", "Si", "Si", "Si", "Si", "C", "C", "C", "C", "C", "C", "C", "C", "C", "Si", "Si", "Si", "Si", "Si", "Si", "Si", "Si", "Si", "C", "C", "C", "C", "C", "C", "C", "C", "C", "Si", "Si", "Si", "Si", "Si", "Si", "Si", "Si", "Si", "C", "C", "C", "C", "C", "C", "C", "C", "C", "Si", "Si", "Si", "Si", "Si", "Si", "Si", "Si", "Si", "C", "C", "C", "C", "C", "C", "C", "C", "C", "Si", "Si", "Si", "Si", "Si", "Si", "Si", "Si", "Si", "C", "C", "C", "C", "C", "C", "C", "C", "C", "Si", "Si", "Si", "Si", "Si", "Si", "Si", "Si", "Si", "C", "C", "C", "C", "C", "C", "C", "C", "C", "Si", "Si", "Si", "Si", "Si", "Si", "Si", "Si", "Si", "C", "C", "C", "C", "C", "C", "C", "C", "C", "Si", "Si", "Si", "Si", "Si", "Si", "Si", "Si", "Pd", "Pd", "Pd", "Pd", "Pd", "Sb", "Sb", "Sb", "Sb", "Sb", "Sb", "Sb", "Pd", "Pd", "Pd", "Pd", "Sb", "Sb", "Sb", "Sb", "Sb", "Sb", "Sb", "Sb", "Pd", "Pd", "Pd", "Pd", "Sb"], "cartesian_positions_angstrom": [[4.103, 6.291, -15.228], [3.127, 0.164, -15.199], [7.566, 4.118, -15.14], [9.148, 1.008, -14.2], [4.984, 3.039, -14.093], [10.038, 6.882, -13.925], [10.975, 3.512, -12.961], [8.741, 4.863, -12.842], [3.824, 5.113, -12.832], [6.381, 6.058, -12.748], [7.346, 2.486, -12.747], [2.179, 0.716, -12.718], [12.197, 7.704, -12.411], [4.932, 1.117, -12.237], [9.2, 5.311, -10.497], [3.134, 5.334, -10.489], [3.064, 0.027, -10.442], [7.686, 2.659, -10.42], [13.739, 7.975, -10.41], [10.769, 2.669, -10.387], [10.821, 7.982, -10.386], [4.644, 2.638, -10.379], [6.151, 5.387, -10.297], [10.77, 6.18, -9.846], [1.492, 0.883, -9.812], [3.099, 3.536, -9.807], [6.152, 3.58, -9.79], [9.226, 3.545, -9.785], [7.719, 6.251, -9.755], [4.621, 0.866, -9.749], [4.602, 6.232, -9.709], [7.671, 0.92, -9.683], [10.769, 6.204, -7.916], [9.229, 3.552, -7.885], [3.083, 3.549, -7.889], [1.523, 0.884, -7.882], [7.705, 6.232, -7.87], [6.151, 3.56, -7.87], [4.62, 0.883, -7.855], [4.603, 6.226, -7.844], [7.687, 0.899, -7.825], [3.07, 1.771, -7.273], [10.771, 4.436, -7.275], [7.692, 4.447, -7.266], [9.246, 7.1, -7.256], [6.154, 7.108, -7.25], [4.612, 4.44, -7.254], [6.143, 1.789, -7.242], [12.287, 7.104, -7.246], [9.231, 1.783, -7.243], [6.148, 1.782, -5.344], [7.691, 4.443, -5.358], [9.235, 7.102, -5.354], [9.231, 1.78, -5.347], [10.767, 4.441, -5.364], [12.296, 7.102, -5.35], [3.073, 1.776, -5.36], [4.613, 4.44, -5.352], [6.154, 7.107, -5.351], [7.689, 0.89, -4.724], [9.229, 3.556, -4.726], [10.765, 6.212, -4.721], [1.539, 0.89, -4.722], [3.075, 3.551, -4.728], [4.613, 6.217, -4.725], [4.611, 0.888, -4.725], [6.153, 3.557, -4.723], [7.692, 6.218, -4.726], [7.69, 0.888, -2.832], [9.227, 3.552, -2.832], [10.765, 6.215, -2.832], [1.538, 0.888, -2.832], [3.076, 3.552, -2.832], [4.614, 6.215, -2.832], [4.614, 0.888, -2.832], [6.152, 3.552, -2.832], [7.69, 6.215, -2.832], [0.0, 0.0, -2.209], [1.538, 2.664, -2.209], [3.076, 5.327, -2.209], [3.076, 0.0, -2.209], [4.614, 2.664, -2.209], [6.152, 5.327, -2.209], [6.152, 0.0, -2.209], [7.69, 2.664, -2.209], [9.227, 5.327, -2.209], [0.0, 0.0, -0.315], [1.538, 2.664, -0.315], [3.076, 5.327, -0.315], [3.076, 0.0, -0.315], [4.614, 2.664, -0.315], [6.152, 5.327, -0.315], [6.152, 0.0, -0.315], [7.69, 2.664, -0.315], [9.227, 5.327, -0.315], [7.69, 0.888, 0.315], [9.227, 3.552, 0.315], [10.765, 6.215, 0.315], [1.538, 0.888, 0.315], [3.076, 3.552, 0.315], [4.614, 6.215, 0.315], [4.614, 0.888, 0.315], [6.152, 3.552, 0.315], [7.69, 6.215, 0.315], [7.69, 0.888, 2.203], [9.227, 3.552, 2.203], [10.765, 6.215, 2.203], [1.538, 0.888, 2.203], [3.076, 3.552, 2.203], [4.614, 6.215, 2.203], [4.614, 0.888, 2.203], [6.152, 3.552, 2.203], [7.69, 6.215, 2.203], [6.152, 1.776, 2.826], [7.69, 4.44, 2.826], [9.227, 7.103, 2.826], [9.227, 1.776, 2.826], [10.765, 4.44, 2.826], [12.303, 7.103, 2.826], [3.076, 1.776, 2.826], [4.614, 4.44, 2.826], [6.152, 7.103, 2.826], [6.147, 1.772, 4.727], [7.69, 4.433, 4.729], [9.234, 7.112, 4.72], [9.227, 1.786, 4.735], [10.757, 4.433, 4.733], [12.302, 7.109, 4.703], [3.081, 1.768, 4.729], [4.609, 4.424, 4.714], [6.157, 7.114, 4.708], [7.692, 0.892, 5.344], [9.22, 3.553, 5.42], [10.771, 6.214, 5.33], [1.537, 0.9, 5.371], [3.067, 3.536, 5.362], [4.619, 6.21, 5.289], [4.615, 0.89, 5.386], [6.148, 3.546, 5.368], [7.692, 6.216, 5.324], [4.627, 6.198, 7.14], [7.692, 6.22, 7.192], [10.795, 6.232, 7.212], [7.675, 0.871, 7.232], [6.14, 3.545, 7.264], [3.063, 3.532, 7.257], [1.534, 0.896, 7.274], [4.626, 0.878, 7.313], [9.212, 3.562, 7.36], [3.105, 5.318, 7.781], [4.615, 7.953, 7.791], [10.781, 7.978, 7.842], [6.157, 5.336, 7.82], [7.668, 7.973, 7.85], [9.236, 5.374, 7.873], [4.606, 2.672, 7.919], [7.654, 2.641, 7.935], [10.753, 2.67, 7.995], [4.533, 7.609, 9.619], [3.437, 5.251, 9.626], [9.4, 6.071, 9.625], [6.063, 5.659, 9.686], [7.627, 7.627, 9.712], [7.3, 2.284, 9.774], [4.496, 2.984, 9.812], [10.721, 2.717, 9.951], [11.242, 7.849, 9.97], [10.873, 5.126, 11.119], [8.988, 1.367, 11.102], [3.213, 1.452, 11.127], [6.345, 3.927, 11.247], [8.519, 5.101, 12.47], [12.021, 7.352, 12.5], [2.767, 3.434, 12.819], [8.445, 7.9, 13.292], [5.178, 5.866, 13.369], [9.705, 1.95, 13.619], [6.26, 2.734, 13.984], [10.799, 8.03, 14.776], [6.274, 7.903, 14.893], [4.002, 4.032, 15.01], [8.558, 3.971, 14.951], [10.85, 5.371, 15.426], [13.145, 7.915, 16.23], [2.778, 1.982, 16.322], [7.468, 5.991, 16.322], [8.571, 2.605, 17.237], [5.129, 0.658, 17.194], [5.188, 4.621, 17.28], [10.891, 5.349, 18.282], [1.628, 2.669, 18.698], [6.304, 2.602, 18.654], [8.566, 6.696, 18.678], [4.02, 6.638, 18.619], [6.257, 8.0, 19.179]]}, "structure_relaxed_in_r2scan": {"lattice_angstrom": [[9.227, 0.0, 0.0], [4.614, 7.991, 0.0], [-0.181, -3.535, 35.19]], "species": ["Sb", "Sb", "Sb", "Sb", "Sb", "Sb", "Sb", "Pd", "Pd", "Sb", "Pd", "Pd", "Pd", "Pd", "Si", "Si", "Si", "Si", "Si", "Si", "Si", "Si", "Si", "C", "C", "C", "C", "C", "C", "C", "C", "C", "Si", "Si", "Si", "Si", "Si", "Si", "Si", "Si", "Si", "C", "C", "C", "C", "C", "C", "C", "C", "C", "Si", "Si", "Si", "Si", "Si", "Si", "Si", "Si", "Si", "C", "C", "C", "C", "C", "C", "C", "C", "C", "Si", "Si", "Si", "Si", "Si", "Si", "Si", "Si", "Si", "C", "C", "C", "C", "C", "C", "C", "C", "C", "Si", "Si", "Si", "Si", "Si", "Si", "Si", "Si", "Si", "C", "C", "C", "C", "C", "C", "C", "C", "C", "Si", "Si", "Si", "Si", "Si", "Si", "Si", "Si", "Si", "C", "C", "C", "C", "C", "C", "C", "C", "C", "Si", "Si", "Si", "Si", "Si", "Si", "Si", "Si", "Si", "C", "C", "C", "C", "C", "C", "C", "C", "C", "Si", "Si", "Si", "Si", "Si", "Si", "Si", "Si", "Si", "C", "C", "C", "C", "C", "C", "C", "C", "C", "Si", "Si", "Si", "Si", "Si", "Si", "Si", "Si", "Pd", "Pd", "Pd", "Pd", "Pd", "Sb", "Sb", "Sb", "Sb", "Sb", "Sb", "Sb", "Pd", "Pd", "Pd", "Pd", "Sb", "Sb", "Sb", "Sb", "Sb", "Sb", "Sb", "Sb", "Pd", "Pd", "Pd", "Pd", "Sb"], "cartesian_positions_angstrom": [[4.173, 6.242, -15.212], [3.167, 0.116, -15.173], [7.621, 4.122, -15.15], [9.177, 0.965, -14.188], [5.014, 3.041, -14.091], [10.052, 6.828, -13.949], [10.974, 3.454, -12.908], [8.755, 4.847, -12.827], [3.833, 5.078, -12.83], [6.407, 6.036, -12.711], [7.377, 2.472, -12.8], [2.186, 0.675, -12.735], [12.171, 7.692, -12.425], [4.926, 1.158, -12.229], [9.183, 5.315, -10.487], [3.128, 5.345, -10.503], [3.026, 0.013, -10.456], [7.685, 2.681, -10.449], [13.727, 7.974, -10.425], [10.758, 2.682, -10.344], [10.847, 7.976, -10.395], [4.633, 2.656, -10.363], [6.14, 5.397, -10.285], [10.765, 6.183, -9.845], [1.479, 0.891, -9.801], [3.093, 3.548, -9.793], [6.148, 3.586, -9.792], [9.218, 3.554, -9.765], [7.708, 6.253, -9.732], [4.619, 0.857, -9.801], [4.593, 6.237, -9.699], [7.671, 0.945, -9.689], [10.767, 6.205, -7.919], [9.223, 3.553, -7.88], [3.084, 3.552, -7.887], [1.515, 0.886, -7.885], [7.702, 6.237, -7.868], [6.148, 3.568, -7.874], [4.622, 0.88, -7.876], [4.6, 6.231, -7.845], [7.685, 0.908, -7.834], [3.074, 1.768, -7.276], [10.77, 4.438, -7.266], [7.69, 4.45, -7.254], [9.246, 7.106, -7.251], [6.152, 7.112, -7.239], [4.609, 4.445, -7.243], [6.138, 1.793, -7.245], [12.285, 7.11, -7.241], [9.227, 1.786, -7.229], [6.145, 1.784, -5.349], [7.689, 4.444, -5.356], [9.235, 7.104, -5.355], [9.228, 1.781, -5.345], [10.767, 4.442, -5.362], [12.294, 7.104, -5.352], [3.074, 1.774, -5.363], [4.611, 4.441, -5.351], [6.151, 7.11, -5.351], [7.685, 0.891, -4.72], [9.228, 3.558, -4.723], [10.764, 6.213, -4.718], [1.539, 0.892, -4.719], [3.074, 3.55, -4.727], [4.611, 6.219, -4.722], [4.611, 0.89, -4.723], [6.151, 3.557, -4.72], [7.691, 6.219, -4.724], [7.69, 0.888, -2.832], [9.227, 3.552, -2.832], [10.765, 6.215, -2.832], [1.538, 0.888, -2.832], [3.076, 3.552, -2.832], [4.614, 6.215, -2.832], [4.614, 0.888, -2.832], [6.152, 3.552, -2.832], [7.69, 6.215, -2.832], [0.0, 0.0, -2.209], [1.538, 2.664, -2.209], [3.076, 5.327, -2.209], [3.076, 0.0, -2.209], [4.614, 2.664, -2.209], [6.152, 5.327, -2.209], [6.152, 0.0, -2.209], [7.69, 2.664, -2.209], [9.227, 5.327, -2.209], [0.0, 0.0, -0.315], [1.538, 2.664, -0.315], [3.076, 5.327, -0.315], [3.076, 0.0, -0.315], [4.614, 2.664, -0.315], [6.152, 5.327, -0.315], [6.152, 0.0, -0.315], [7.69, 2.664, -0.315], [9.227, 5.327, -0.315], [7.69, 0.888, 0.315], [9.227, 3.552, 0.315], [10.765, 6.215, 0.315], [1.538, 0.888, 0.315], [3.076, 3.552, 0.315], [4.614, 6.215, 0.315], [4.614, 0.888, 0.315], [6.152, 3.552, 0.315], [7.69, 6.215, 0.315], [7.69, 0.888, 2.203], [9.227, 3.552, 2.203], [10.765, 6.215, 2.203], [1.538, 0.888, 2.203], [3.076, 3.552, 2.203], [4.614, 6.215, 2.203], [4.614, 0.888, 2.203], [6.152, 3.552, 2.203], [7.69, 6.215, 2.203], [6.152, 1.776, 2.826], [7.69, 4.44, 2.826], [9.227, 7.103, 2.826], [9.227, 1.776, 2.826], [10.765, 4.44, 2.826], [12.303, 7.103, 2.826], [3.076, 1.776, 2.826], [4.614, 4.44, 2.826], [6.152, 7.103, 2.826], [6.148, 1.775, 4.732], [7.691, 4.434, 4.731], [9.232, 7.116, 4.722], [9.229, 1.788, 4.736], [10.758, 4.436, 4.732], [12.302, 7.112, 4.706], [3.078, 1.771, 4.729], [4.61, 4.428, 4.714], [6.157, 7.118, 4.71], [7.695, 0.895, 5.344], [9.222, 3.556, 5.412], [10.768, 6.218, 5.326], [1.537, 0.902, 5.373], [3.067, 3.54, 5.354], [4.62, 6.214, 5.287], [4.612, 0.896, 5.386], [6.148, 3.551, 5.367], [7.691, 6.218, 5.323], [4.628, 6.204, 7.134], [7.695, 6.23, 7.19], [10.792, 6.245, 7.207], [7.675, 0.88, 7.238], [6.142, 3.553, 7.264], [3.067, 3.541, 7.248], [1.539, 0.902, 7.282], [4.629, 0.891, 7.32], [9.22, 3.566, 7.35], [3.101, 5.331, 7.761], [4.616, 7.955, 7.796], [10.784, 7.99, 7.836], [6.157, 5.346, 7.824], [7.674, 7.976, 7.859], [9.239, 5.381, 7.864], [4.609, 2.69, 7.92], [7.659, 2.65, 7.93], [10.759, 2.678, 7.983], [4.467, 7.59, 9.613], [3.391, 5.233, 9.605], [9.375, 6.021, 9.629], [6.074, 5.65, 9.696], [7.631, 7.622, 9.724], [7.341, 2.343, 9.781], [4.493, 3.036, 9.814], [10.734, 2.737, 9.937], [11.234, 7.857, 9.964], [10.855, 5.109, 11.111], [8.972, 1.354, 11.098], [3.261, 1.475, 11.11], [6.358, 3.929, 11.264], [8.526, 5.083, 12.488], [12.014, 7.376, 12.506], [2.787, 3.434, 12.797], [8.43, 7.874, 13.259], [5.141, 5.864, 13.354], [9.761, 1.93, 13.599], [6.25, 2.719, 13.975], [10.81, 7.988, 14.79], [6.263, 7.877, 14.873], [3.989, 4.012, 15.001], [8.579, 3.957, 14.932], [10.867, 5.343, 15.436], [13.16, 7.917, 16.255], [2.774, 1.95, 16.308], [7.459, 5.972, 16.306], [8.584, 2.612, 17.2], [5.101, 0.626, 17.171], [5.192, 4.627, 17.252], [10.874, 5.315, 18.288], [1.634, 2.632, 18.697], [6.298, 2.588, 18.603], [8.551, 6.654, 18.675], [3.996, 6.611, 18.64], [6.246, 7.951, 19.219]]}}], "notes_on_the_results": {"notes": ["the search could add or remove atoms at the chemical potentials given, as if from a reservoir, and the interface energy includes what that gained; had the two crystals been their only source, with pure elements left over, the same cells would give 2.47 J/m², or less if those elements reacted in turn"]}, "run_times": ["structure search with the learned potential PET-MAD (195 atoms): 1,093 s on 16 vCPUs (AMD EPYC).", "r²SCAN relaxation in our DFT code (195 atoms): 204 s on 16 vCPUs (Intel Xeon).", "r²SCAN single point in our DFT code (195 atoms): 724 s on 16 vCPUs (AMD EPYC)."]}